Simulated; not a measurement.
{"formula": "Ca4Ga3Al", "space_group": "Pmm2", "property": "Bader charges", "method": {"name": "r²SCAN, with Bader's analysis of the density", "program": "our DFT code", "known_error": "In our tests on over 100 crystals, our DFT code's and VASP's mean charges of an element differed by 0.01 e in the median, and by about 0.3 e at most, in perchlorates, where our DFT code's match a calculation with all the electrons."}, "notes": ["Sites are numbered by element in the order of the structure's list, and are given only where an element's atoms differ by 0.05 e or more.", "A Bader charge is not an oxidation state: in a salt it's usually smaller, and in an alloy it also counts how the atoms share the space.", "Our own script averages the atoms' charges, and gives any maximum of the density on a bond between two like atoms of a non-metal or metalloid to those atoms.", "Electrons between the atoms, as in an electride, count as an atom's unless the density has a maximum there."], "structure": {"cell": {"a": 4.124, "b": 4.393, "c": 11.569}, "sites": [["Ca", "1a", 0, 0, 0], ["Ca", "1b", 0, 0.5, 0.3], ["Ca", "1c", 0.5, 0, 0.5052], ["Ca", "1d", 0.5, 0.5, 0.7915], ["Ga", "1a", 0, 0, 0.7149], ["Ga", "1b", 0, 0.5, 0.5824], ["Ga", "1c", 0.5, 0, 0.2164], ["Al", "1d", 0.5, 0.5, 0.088]], "relaxed_in": "r²SCAN", "starting_structure": "a calculated one from the Alexandria database"}, "values": {"mean_charges_e": {"Ca": 1.33, "Ga": -1.53, "Al": -0.71}, "charges_of_unlike_sites_e": {"Ga1": -1.34, "Ga2": -1.35, "Ga3": -1.91}, "mean_basin_volumes_Å3": {"Ca": 16.1, "Ga": 37.1, "Al": 33.7}}, "ground_state": {"method": "r²SCAN", "program": "our DFT code", "energy_above_hull_meV_per_atom": 18, "magnetic_order": "none"}, "run_times": {"this_property": ["Our DFT code, r²SCAN single point with Bader charges (8 atoms, 432 k-points): 41 s on 4 vCPUs (AMD EPYC)."]}}